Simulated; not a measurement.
{"formula": "YFe5", "space_group": "P6/mmm", "property": "surface energy and work function", "of": {"face": "(1 0 -1 1)", "termination": "half a plane of Fe, with Fe at 0.49 Å and YFe2 at 1.47 Å beneath it as cut"}, "method": {"name": "r²SCAN on a slab", "program": "dft", "known_error": "In our r²SCAN tests on four faces of Fe and Ni, work functions were 0.25 to 1.0 eV too low, and Fe's mean surface energy matched measurement; other magnets' are untested."}, "notes": ["The slab was started in the crystal's magnetic order, and no other was tried at the face.", "The surface stress is rough: in our test on one face of a metal, it went from 0.8 to 1.9 N/m with the mesh and the thickness.", "The moments are sizes, for each element's outermost atoms, however deep those lie. Each is within a sphere whose radius is about 0.4 of its atom's shortest bond, so a change in that bond at the face changes the value by that alone.", "The cut leaves half of one plane on each side, and a face that ends in a whole plane can have very different values.", "The cut breaks 32.8 Fe–Fe (2.46 to 2.96 Å) and 26.3 Y–Fe (2.96 to 3.23 Å) bonds per nm², for the two new faces together.", "The slab is bare and stoichiometric. A learned potential (PET-OMat) chose its cut and starting positions, from which r²SCAN relaxed it. A reconstruction may have been missed, and no other thickness was tried.", "The remaining notes are on the crystal's structure and ground state.", "r²SCAN puts the magnetic metals Cr, Fe and Co too low in energy beside many of their compounds, so one that has been made can seem unstable, most of all where that element is among its competing phases.", "r²SCAN can give a metal moments that are too large, or that the real one lacks, and can choose the wrong order."], "structure": {"cell": {"a": 5.132, "c": 3.929}, "sites": [["Y", "1a", 0, 0, 0], ["Fe", "2c", "1/3", "2/3", 0], ["Fe", "3g", 0.5, 0, 0.5]], "relaxed_in": "r²SCAN", "starting_structure": "a calculated one from the Materials Project", "slab": {"atoms": 48, "thickness_A": 11.8, "surface_cell": {"a": 6.46, "b": 9.72, "gamma": 75.8}}}, "values": {"surface_energy_J_per_m2": 2.05, "work_function_eV": 3.89, "tensile_surface_stress_averaged_over_directions_N_per_m": 1.1, "outer_atoms_move_out_from_slab_middle_A": {"Fe": -0.15}, "moment_within_spheres_of_topmost_atoms_μB": {"Fe": 2.96, "Y": 0.34}, "their_moment_within_spheres_in_the_crystal_μB": {"Fe": 2.77, "Y": 0.37}}, "ground_state": {"method": "r²SCAN", "program": "dft", "energy_above_hull_meV_per_atom": 21, "magnetic_order": "ferromagnetic"}, "notes_on_the_results": {"notes": ["Another cut of this face gives 2.04 J/m², as the mean of its two sides.", "Another cut of this face gives 2.03 J/m², as the mean of its two sides."]}, "run_times": {"this_property": ["The learned potential PET-OMat, first guess at the structure, which DFT may not use (6 atoms): 11 s on 4 vCPUs (Intel Xeon).", "The learned potential PET-OMat, screening and relaxations of candidate slabs, 3 runs (at most 96 atoms): from 38 s (1 face) to 2.3 min (12 faces) on 16 vCPUs (Intel Xeon), summing to 3.6 min.", "r²SCAN relaxation in a fixed cell, 5 runs (spin-polarised, cell with vacuum): from 29 s (18 atoms, 64 k-points, 4 steps) to 6.3 min (48 atoms, 24 k-points, 6 steps) on 16 vCPUs (AMD EPYC), summing to 12 min.", "r²SCAN single point, 7 runs (spin-polarised): from 23 s (6 atoms, 2,783 k-points) to 6.5 min (48 atoms, 54 k-points, cell with vacuum) on 16 vCPUs (AMD EPYC), summing to 17 min.", "r²SCAN single point, 2 runs (6 atoms, spin-polarised): 17 s (2,057 k-points) and 76 s (2,310 k-points) on 4 vCPUs (AMD EPYC).", "Together these used 8.9 vCPU-hours.", "These runs were for 5 cuts of its faces together."]}}